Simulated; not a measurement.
{"formula": "Hf3ZrO8", "space_group": "P1", "property": "point defect", "of": {"defect": "Cl on O's site", "site": ["O", "1a", 0.3373, 0.6371, 0.6027]}, "method": {"name": "r²SCAN supercell at one k-point, searched from several starting structures in PBEsol, corrected for its size, and set against HSE06's band edges", "program": "VASP 6.6.1, with our DFT code for the band edges and the permittivity, and pydefect 0.10.1 for the correction", "known_error": "Twenty donors' levels were 0.15 eV from measured ones on average, but the seven deeper than 0.1 eV were 0.4 off and the worst 1.4; formation energies were 0.5 eV off for Schottky and Frenkel pairs, nearly all in halides, and a like calculation of neutral oxygen vacancies was 0.8 eV off."}, "notes": ["The remaining notes are on the crystal's structure and ground state.", "The gap in r²SCAN is typically 20 to 30% too narrow, by our tests."], "caution": "Some of these results are doubtful; see the notes after them.", "structure": {"cell": {"a": 5.041, "b": 5.069, "c": 5.256, "alpha": 90.09, "beta": 90.01, "gamma": 90.15}, "sites": [["Hf", "1a", 0, 0, 0], ["Hf", "1a", 0, 0.5007, 0.4353], ["Hf", "1a", 0.5346, 0.5004, 0.9356], ["Zr", "1a", 0.5329, 0.0008, 0.4989], ["O", "1a", 0.1954, 0.1417, 0.3358], ["O", "1a", 0.2008, 0.6429, 0.1035], ["O", "1a", 0.3369, 0.1406, 0.8374], ["O", "1a", 0.3373, 0.6371, 0.6027], ["O", "1a", 0.7301, 0.2514, 0.1981], ["O", "1a", 0.7312, 0.7498, 0.2353], ["O", "1a", 0.8069, 0.2504, 0.7001], ["O", "1a", 0.8076, 0.7491, 0.7367]], "relaxed_in": "r²SCAN", "starting_structure": "an ordered model of a disordered alloy, made by putting other elements into a structure from the Materials Project or the Crystallography Open Database and relaxing it with the learned potential PET-OMat"}, "values": {"host_band_gap_eV": 5.78, "stable_charges": [1, 0, -1], "transition_levels": [{"charges": "+1/0", "above_valence_band_eV": 5.03, "below_conduction_band_eV": 0.75, "kind": "electron localised at the defect"}, {"charges": "0/-1", "above_valence_band_eV": null, "below_conduction_band_eV": null}], "formation_energy_with_fermi_level_at_valence_band_top_eV": {"+1": -1.77, "0": 3.26, "-1": 8.37}, "formation_energy_with_fermi_level_in_mid_gap_eV": 1.12, "growth_for_these_energies": {"favours_the_defect": "most", "chemical_potentials_from_elements_at_0_K_eV": {"Cl": -2.32, "O": -4.99}, "in_equilibrium_with": ["the phases into which the crystal would decompose, in its place", "solid HfO₂ from the Materials Project", "solid ZrCl₂ from the Materials Project"]}, "unpaired_electrons": {"+1": 0, "0": 1, "-1": 0}, "capture_of_a_carrier": {"charge_before": 0, "captures": "hole", "zero_phonon_line_eV": 5.03, "relaxation_energy_eV": 0.81, "mean_phonon_energy_meV": 64, "huang_rhys_factor": 12.8, "classical_barrier_to_nonradiative_capture_eV": 5.45, "emission_peak_if_radiative_eV": 4.21, "emission_width_at_300_K_eV": 0.58}}, "ground_state": {"method": "r²SCAN", "program": "our DFT code", "energy_above_hull_meV_per_atom": 20, "magnetic_order": "none"}, "repeats": [{"of": "the study of a defect", "report": ["Where the record gives no value, any figure that this repeat has for it isn't a value either.", "With r²SCAN, our DFT code recomputed the charge states that are stable or nearly so, on VASP's structures, with its own PAW files and elemental energies. The conditions of growth, the permittivity and HSE06's shift of the band edges weren't recomputed. Our DFT code's orbitals weren't examined, so VASP's runs decide which states count, and which of them move with a band edge. VASP's values are in brackets. Counting from the valence-band top, it has (+1/0) at 5.04 eV (5.03 eV); (0/−1) unsettled at 5.13 eV (unsettled at 5.11 eV). The defect's formation energy in mid-gap is 1.18 eV (1.12 eV), and its emission peaks at 4.22 eV (4.21 eV). The band is 0.59 eV wide (0.58 eV) at 300 K, but that keeps the phonons' energy from VASP's forces. The light is that of the transition that was picked from VASP's levels, and its relaxation is 0.83 eV (0.81 eV).", "The repeat doesn't remove any doubt that the notes give."], "run_times": {"this_calculation": ["Our DFT code, r²SCAN single point, 5 runs (96 atoms, 1 k-point): from 29 s to 66 s (spin-polarised) on 4 vCPUs (AMD EPYC), summing to 3.7 min.", "pydefect, finite-size charge corrections, 3 runs: 2 s each on 4 vCPUs (AMD EPYC), summing to 6 s.", "Our DFT code, r²SCAN single point with band energies, 2 runs (12 atoms, 128 k-points): 20 s (bands at 26 k-points) and 24 s (bands at 18 k-points) on 4 vCPUs (AMD EPYC).", "Together these used 18 vCPU-minutes."]}}], "notes_on_the_results": {"notes": ["Charges from +1 to −1 were calculated, in a supercell of 96 atoms whose images lie 10.5 Å apart. There, at one mean-value k-point, away from Γ, VASP relaxed twelve defect structures with PBEsol, and then, with r²SCAN, the best at each charge that the defect held. A relaxation stops, often at its first step in the second functional, once it is predicted to gain under 4 meV more in the first or 8 meV in the second, and that gain is counted. One that runs out of steps may have up to 50 meV left. The size correction (after Kumagai and Oba) uses a static permittivity of 20 to 25 by axis. Of three sites it is on the one that is lowest at a charge of +1, by 0.76 and 0.79 eV in PBEsol. Its other charges were started only there, and on another site its levels may differ. Of the eight sites that O has, only three were calculated.", "Aligned by the mean electrostatic potential, HSE06's valence-band top lies 0.72 eV below r²SCAN's, and its conduction-band bottom 0.43 eV above r²SCAN's, whose gap is 4.63 eV with the supercell's settings. These values leave out spin–orbit coupling, which narrows the ground state's gap by 0.03 eV. Unless it is said below, a deep level stays put while those edges move, so its depth changes by that edge's shift.", "At the level (+1/0) the electron is localised on a single Zr (one with 7 O neighbours). Its energy is taken from the orbital that it fills, in the distorted cell with that orbital empty, since r²SCAN would spread it out, and moves with the conduction-band bottom from r²SCAN to HSE06. The level (0/−1) isn't settled, since if the localised electron comes out too deep, it comes out too near the conduction band. The crossing (+1/−1) doesn't depend on that, and lies 5.07 eV above the valence-band top.", "At a charge of +1, it has 2 Hf at 2.37 to 2.43 Å, 1 Zr at 2.52 Å and 6 O at 2.57 to 2.88 Å, where O had 2 Hf at 2.03 to 2.13 Å, 1 Zr at 2.16 Å and 6 O at 2.54 to 2.96 Å, and lies 0.3 Å off the site. At a charge of −1, it has 2 Hf at 2.41 to 2.45 Å, 1 Zr at 2.53 Å and 6 O at 2.62 to 2.84 Å, where O had 2 Hf at 2.03 to 2.13 Å, 1 Zr at 2.16 Å and 6 O at 2.54 to 2.96 Å. At a charge of 0 the defect has the localised electron. 47% of its orbital is on one Zr, with 18% on one Hf nearby. The Zr's 7 bonds to O, of 2.03 to 2.31 Å, change by between −0.03 and +0.08 Å.", "These energies put the crystal 20 meV per atom above its competing phases of other formulas, which is within the functional's error, so it is taken as level with them, which narrows the chemical potentials' range or fixes them.", "At a charge of 0 the defect can capture a hole from the valence-band top, which frees 5.03 eV. The atoms then move, by 1.9 amu^½ Å in mass-weighted distance, and give 0.81 eV to phonons, so the emission peaks at 4.21 eV. Of that relaxation, 0.27 eV is the correction for the cell's size, mostly for the ions' polarisation beyond it. The motion and its forces are only those within the cell. By the forces that set off that motion, the phonons' mean energy is 64 meV, and so the Huang–Rhys factor is 13. That makes the band 0.54 eV wide at half its height in the cold, and 0.58 eV at 300 K. The two states' parabolas cross 5.5 eV up, which is the classical barrier to capture without light. Any error in HSE06's gap passes into these energies. Stiff modes rule the phonons' mean energy, so the Huang–Rhys factor is a lower bound. The hole is taken from its band's edge, though by this method it first traps itself in this crystal, by 0.54 eV, which would lower the zero-phonon line by as much. In our tests in GaN, this method's emission peaks were 0.15 to 0.9 eV too low.", "By this method an electron also traps itself in the perfect crystal, by 0.44 eV, so no more than the rest of its depth binds it to the defect.", "These numbers aren't settled, and are only for information. Counted from the valence-band top, the runs put the level (0/−1) at 5.11 eV.", "Cl₂ and O₂ are taken as no richer than at 1000 K and 1 bar, and all else is at 0 K. With the Fermi level less than 1.77 eV above the valence-band top its energy is below zero, so it would form until it had pushed the Fermi level back.", "The charge 0 is stable by only 0.04 eV, which is within this method's error, so it may not be stable at all. Only the nearest neighbours are listed, so longer bonds may be left out. HSE06 often makes so wide a gap too narrow, by a few tenths of an eV or, in the widest, by over 2 eV, so levels may lie further from one edge or both than is given, and one just inside the true gap may be missed. The edges' error also passes into the formation energies of charged states, and of those with a shallow or localised carrier."]}, "run_times": {"this_property": ["Our DFT code, r²SCAN single point (12 atoms, 90 k-points): 11 s on 4 vCPUs (AMD EPYC).", "Our DFT code, HSE06 single point with band energies (12 atoms, 36 k-points, bands at 2 k-points): 37 s on 16 vCPUs (AMD EPYC).", "Our DFT code, r²SCAN single point with band energies (12 atoms, 128 k-points, bands at 4 k-points): 13 s on 4 vCPUs (AMD EPYC).", "Our DFT code, r²SCAN DFPT Γ-point phonons, permittivity and Born charges with their ground state (12 atoms, 90 k-points, 90-point k-mesh for the density and further k-points of its own for the field's response): 76 s on 16 vCPUs (Intel Xeon).", "pydefect, finite-size charge corrections, 18 runs: 2 to 5 s each on 4 vCPUs (AMD EPYC), summing to 52 s.", "Its runs, timed or not, include those on the perfect crystal, and any on an element, but not those behind its hull of competing phases."]}}